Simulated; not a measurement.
{"molecule": "Zn(dmae)", "what": "The cross section and rate for the ionisation of (2-dimethylaminoethoxo)zinc by electrons, with its polarisability, in the gas", "formula": "C4H10NOZn", "ligands": {"dmae": "2-dimethylaminoethoxo"}, "about": "Each species is calculated as one molecule in vacuum, in its lowest form found. Molecules are chosen to fill series, and some have never been made.", "series": ["The ions of M(dmae), in the gas", "The ions of ZnX, in the gas"], "method": {"structure": "The lowest form found of the neutral, a doublet, from starts that the learned potential OrbMol-v2 proposed. It was relaxed in ωB97X-D3(BJ), in PySCF.", "cross_section": "The binary-encounter-Bethe (BEB) model of Kim and Rudd (Phys. Rev. A 50, 3954), a formula with no fitted constant, on the binding and kinetic energies of Hartree–Fock orbitals from PySCF 2.15.1. Those are in def2-TZVP. The level with the largest share (99%) of the orbital that ωB97X-D3(BJ)'s ion lacks is moved to ωB97M-V's vertical ionisation energy, as is any that lies above that, and the others keep Hartree–Fock's energies, which are often too deep. The rates depend strongly on those levels, so they're rougher than the peak. It's the total over all the ions that a collision gives, but leaves out excitation followed by autoionisation. Orbitals of like energies are listed together. Atoms beyond Ne have that basis uncontracted, and SBKJC core potentials, after Huo and Kim (Chem. Phys. Lett. 319, 576). Ionisation from those cores is left out.", "on_G₀W₀'s_levels": "The same sum, on ωB97X-D3(BJ)'s orbitals in that basis, with their binding energies from PySCF's G₀W₀ (density-fitted, by analytic continuation), and with no level moved. Each estimates a band of the photoelectron spectrum, without spin–orbit coupling, though beyond about 20 eV a real band often breaks up into satellites. Levels that DFT puts deeper than 40 eV only keep DFT's energies, and are marked so. A level's make-up is Löwdin's, in the free atoms' orbitals. Each spin has levels of its own, which only roughly stand for the ion's multiplets.", "dipole_and_polarisability": "ωB97M-V without its VV10 term, in PySCF, with all electrons in x2c-TZVPPall and diffuse functions. The polarisability is the electronic part alone, from the dipole in small static fields."}, "checks_against_measurements": ["On 13 measured peak cross sections of main-group molecules (etchants, CO2 and halides of Si, Ga, Ge and Sn), BEB on Hartree–Fock's levels is off by a mean of 1.54 Å² (20.6%), and it misses the limits that were set beforehand (20% in values, 50% in their differences, and 85% of those with the right sign). Its mean signed error is -9.8%, and its largest is 3.71 Å². Its differences between related molecules are 38% off, and 10 of the 11 that are clearly not zero have the right sign. On those 13, BEB on G₀W₀'s levels is off by 22.7%, and misses the limits too. On 7 more (alcohols, oxides of nitrogen and C2H2), which are too few to judge, the two are off by 12.5% and 20.6%, or 16.1% and 19.5% with a rough value for SiMe4.", "The rates, and the cross sections away from the peak, aren't checked.", "On 240 measured photoelectron bands up to 20 eV, of 50 small closed-shell molecules with no metal (matched in order), G₀W₀ is off by a mean of 0.24 eV (1.6%) and at most 1.0 eV, which passes the limit of 3% that was set beforehand. On 58 measured first bands of closed shells, many with heavy atoms, G₀W₀ is off by a mean of 0.15 eV (1.3%) and at most 0.5 eV, which passes the limit of 3% that was set beforehand. Radicals' aren't checked.", "On 16 measured polarisabilities (of hydrides, halides, three metallocenes and OsO4), ωB97M-V is off by a mean of 0.31 Å³ (3.6%), which passes the limit of 6% that was set beforehand, as do its trends. It had no case like this one, so this counts as unchecked."], "vertical_ionisation_energy_eV": {"ωB97M-V": 6.93, "PBE0-D3(BJ)": 6.91, "r²SCAN-D4": 7.01, "B2GP-PLYP-D3(BJ)": 6.9}, "Hartree–Fock_orbitals_[binding_eV,kinetic_eV,electrons]": [[7.2, 18.7, 1, "moved to the ionisation energy"], [10.3, 55.4, 2], [10.5, 62.0, 1], [10.8, 61.8, 1], [11.4, 44.4, 1], [11.7, 43.2, 1], [13.9, 37.5, 2], [14.2, 43.0, 2], [14.6, 49.8, 2], [14.8, 32.0, 1], [14.8, 35.3, 1], [15.6, 31.1, 3], [15.8, 34.0, 1], [16.3, 35.3, 2], [17.5, 37.1, 2], [18.3, 33.5, 2], [18.6, 39.6, 2], [20.5, 216.5, 2], [20.9, 293.5, 8], [21.9, 111.0, 2], [23.8, 42.6, 2], [26.7, 36.9, 2], [27.2, 41.4, 2], [34.0, 60.5, 2], [34.8, 54.2, 2], [105.4, 151.0, 6], [157.6, 79.1, 2], [306.6, 436.0, 8], [424.6, 601.9, 2], [557.1, 794.5, 2]], "BEB_cross_section_Å²": {"8 eV": 0.236, "10 eV": 0.663, "12 eV": 1.29, "15 eV": 2.51, "20 eV": 5.5, "30 eV": 10.4, "50 eV": 15.0, "70 eV": 16.2, "100 eV": 16.2, "200 eV": 13.4, "500 eV": 8.34, "1000 eV": 5.22}, "its_peak": {"eV": 82, "Å²": 16.4}, "BEB_rate_coefficient_for_Maxwellian_electrons_m³_per_s": {"kT = 2 eV": {"value": 8.3e-16, "with_the_methods'_highest_and_lowest_ionisation_energies": [7.9e-16, 8.5e-16]}, "kT = 3 eV": {"value": 4.5e-15, "with_the_methods'_highest_and_lowest_ionisation_energies": [4.3e-15, 4.5e-15]}, "kT = 5 eV": {"value": 2.3e-14, "with_the_methods'_highest_and_lowest_ionisation_energies": [2.3e-14, 2.3e-14]}, "kT = 10 eV": {"value": 1.1e-13, "with_the_methods'_highest_and_lowest_ionisation_energies": [1.1e-13, 1.1e-13]}}, "on_G₀W₀'s_levels": {"G₀W₀_levels_[binding_eV,kinetic_eV,electrons,make-up]": [[7.0, 25.3, 1, "63% Zn 4s"], [8.9, 60.4, 2, "76% O 2p"], [9.2, 69.9, 1, "63% O 2p"], [9.4, 70.2, 1, "59% O 2p"], [10.4, 49.1, 1, "41% N 2p, 20% H 1s"], [10.7, 48.1, 1, "37% N 2p"], [12.9, 39.5, 2, "48% C 2p, 30% H 1s"], [13.1, 49.8, 2, "37% C 2p, 22% O 2p"], [13.4, 71.0, 2, "38% C 2p, 26% O 2p"], [14.0, 32.7, 2, "56% C 2p, 37% H 1s"], [14.5, 37.6, 2, "56% C 2p, 31% H 1s"], [14.7, 43.9, 2, "57% C 2p, 30% H 1s"], [15.0, 85.2, 2, "46% C 2p, 23% H 1s"], [16.0, 253.7, 7, "82% Zn 3d"], [16.0, 278.7, 2, "91% Zn 3d"], [16.2, 235.5, 1, "76% Zn 3d"], [16.5, 92.8, 1, "37% C 2p, 22% Zn 3d"], [16.5, 104.7, 1, "34% C 2p, 27% Zn 3d"], [17.0, 39.9, 2, "50% C 2p, 21% H 1s"], [17.2, 47.8, 2, "44% C 2p, 24% N 2p"], [19.4, 45.6, 2, "28% H 1s, 25% C 2p"], [21.2, 41.8, 2, "29% C 2s, 29% H 1s"], [23.7, 37.9, 2, "47% C 2s, 30% H 1s"], [23.8, 42.6, 2, "45% C 2s, 20% H 1s"], [28.7, 65.7, 2, "51% O 2s"], [29.6, 49.1, 2, "34% N 2s, 27% C 2s"], [89.5, 150.4, 6, "100% Zn 3p", "DFT's"], [136.7, 78.7, 2, "100% Zn 3s", "DFT's"], [280.6, 435.5, 8, "99% C 1s", "DFT's"], [393.5, 601.4, 2, "100% N 1s", "DFT's"], [521.0, 793.9, 2, "100% O 1s", "DFT's"]], "BEB_cross_section_Å²": {"8 eV": 0.181, "10 eV": 0.722, "12 eV": 1.57, "15 eV": 3.12, "20 eV": 6.59, "30 eV": 12.0, "50 eV": 16.8, "70 eV": 18.2, "100 eV": 18.1, "200 eV": 15.2, "500 eV": 9.53, "1000 eV": 5.98}, "its_peak": {"eV": 82, "Å²": 18.3}, "BEB_rate_coefficient_for_Maxwellian_electrons_m³_per_s": {"kT = 2 eV": 9.1e-16, "kT = 3 eV": 5.2e-15, "kT = 5 eV": 2.7e-14, "kT = 10 eV": 1.3e-13}, "agreement": "Its first level, at 7.00 eV, is 1% above ωB97M-V's vertical ionisation energy. Its peak is 12% above that on Hartree–Fock's levels, and its rate at kT = 3 eV is 16% above theirs."}, "in_ωB97M-V": {"dipole_moment_D": 4.71, "mean_polarisability_Å³": 14.6}, "atoms_in_ωB97X-D3(BJ)_Å": "Zn 0.000 0.000 0.000; O -1.045 1.053 -1.151; C -1.023 2.411 -0.858; C 0.265 2.823 -0.130; N 0.551 1.912 0.996; C -0.386 2.105 2.106; C 1.934 2.030 1.457; H -1.077 3.020 -1.783; H -1.901 2.715 -0.247; H 0.217 3.873 0.223; H 1.109 2.738 -0.833; H -0.303 3.123 2.530; H -1.418 1.952 1.760; H -0.173 1.373 2.899; H 2.125 1.293 2.251; H 2.145 3.042 1.853; H 2.622 1.828 0.624", "run_times": ["ωB97X-D3(BJ) relaxations of a neutral species, with its vibrations, and its single points in four functionals and with spin–orbit coupling, and its ions at that structure, its Hartree–Fock orbitals and its dipole in small fields, in PySCF (17 atoms): 795 s on 8 vCPUs (AMD EPYC).", "ωB97X-D3(BJ) single points of a neutral and its cation, with the neutral's Hartree–Fock orbitals and G0W0 levels, in PySCF (17 atoms): 475 s on 8 vCPUs (AMD EPYC)."]}